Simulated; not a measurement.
{"what": "Modifying a surface, as before an etch: added F, on bare Mo(100)", "coverage": "8 F atoms in the cell, which is 10.1 per nm², or 1 for each (1×1) cell of the unreconstructed face", "series": "The coverage changes, through 1, 2, 4, 6, 8, 12, 16 and 24 in the cell.", "method": "Plane-wave PAW DFT in our DFT code, with a smooth cutoff centred on 570 eV, a shifted 4×4 mesh, a dipole correction, and Gaussian smearing of 0.2 eV, extrapolated to zero. Slabs and gases were relaxed in r²SCAN+rVV10. RPBE and rev-vdW-DF2 are single points on the r²SCAN+rVV10 structures and lattice, and of those only rev-vdW-DF2 has dispersion. The cell keeps the untreated lattice, so a modified layer can be strained. Energies have no zero-point, thermal or spin–orbit terms, and none is a barrier. Each slab's energy had a search for lower electronic states, spin-polarised ones included. Each gas is the lowest of a few shapes, in each functional's own lowest spin, which needn't be the measured ground state.", "starting_surface": "Mo₅₆, over 79.1 Å². The slab was cut from the bulk crystal, with 7 atomic layers. The lowest 2 are held at the bulk's places. It lacks any reconstruction that needs a larger cell or another number of atoms, which the real clean face can have.", "search": "Basin hopping with short anneals, on the learned potentials PET-MAD-XS and PET-MAD-S (1.6), which have no spin, tried 13,222 structures, with the added atoms on the surface, in its bonds and beneath it. The lowest structures with other added elements were also tried here, first on a learned potential. The surface's own atoms could move, but none was added or lost. A structure didn't count if a molecule had come off, if two like added atoms had bonded, if one lay among the held atoms, or if it stood over 6 Å above the starting top. DFT calculated 16 of them and relaxed 4, with PET-MAD-S choosing the optimiser's steps. The lowest in this cell needn't be the real surface's form, nor one that it can reach.", "known_errors": "This kind's check against measurements passed for structures, and missed for energies and levels. In r²SCAN+rVV10, 25 bond lengths of adatoms on metals, Si and Ge were off by a mean 1.3% (0.03 Å), and the commonest site was right in all 30 layers, though for I on Ni(100) the lowest structure was a rebuilt one, and not the measured overlayer. It overbound H, O, Cl and I on metals by a mean 12% of the bond to the free atom (0.41 eV in 14 cases, against a mark of 8%), and by 28% in the four with a halogen. On those 14, rev-vdW-DF2 erred by 12% and RPBE by 5%. They take the lowest calculated coverage, which can be below the measured one. In r²SCAN+rVV10, eight changes of a work function, ionisation energy or electron affinity were off by a mean 38% (0.51 eV, against a mark of 25%), and 11 of 12 measured signs were right. The largest error was 87% (2.6 eV), for O on diamond, where the search found a rebuilt layer that the real surface needn't have. Against nine measured enthalpies of reactions among main-group gases, the bare electronic energies were off by a mean 2% (0.16 eV) in r²SCAN+rVV10, 8% in RPBE, 5% in rev-vdW-DF2 and 2% in HSE06. Against four of tungsten's fluorides, which also lack spin–orbit coupling, r²SCAN+rVV10 overbound by a mean 7% (0.9 eV). Removal energies haven't been checked against measurements, and aren't etch rates. They can jump by several eV between coverages, with how well the hole heals. Of about 1,600 whose remaining atoms another calculation also reached, a fifth were over 10% lower with the rest in its lowest known form. RPBE's removal energies can be far below the others'. In one test each on Si, TiN and HfO₂, relaxing the slabs in RPBE at its own volume raised them by 1, 5 and 19% (up to 0.65 eV), which closed under a fifth of that difference. A second search, twice as hard and from another seed, ended over 0.05 eV a cell above or below the first in 3 of 78 plain overlayers, and in 33 of 76 rebuilt layers. Those 33 differed by a median 3% of the mean reaction energy (0.04 eV), and four by over 10%. On the same structures and one k-point, VASP differed from our DFT code by a mean 0.7% in both 173 reaction energies (0.01 eV) and 100 removal energies (0.03 eV). ", "doubts": ["Some of these results are doubtful; see the notes after them."], "lowest_structure_in_r²SCAN+rVV10": "The added atoms lie on the surface, and break none of its back bonds.", "reaction_energies_eV (negative is downhill)": [{"reaction": "1/2 F₂(g) → F(surface)", "mean_from_the_starting_surface": {"r²SCAN+rVV10": -4.55, "RPBE": -3.94, "rev-vdW-DF2": -4.29}, "methods_on_its_sign": "they agree", "mean_from_6_to_8_in_the_cell": {"r²SCAN+rVV10": -4.4, "RPBE": -3.73, "rev-vdW-DF2": -4.16}}, {"reaction": "F(g) → F(surface)", "mean_from_the_starting_surface": {"r²SCAN+rVV10": -5.41, "RPBE": -4.92, "rev-vdW-DF2": -5.46}, "methods_on_its_sign": "they agree"}, {"reaction": "HF(g) → F(surface) + 1/2 H₂(g)", "mean_from_the_starting_surface": {"r²SCAN+rVV10": -1.74, "RPBE": -1.25, "rev-vdW-DF2": -1.58}, "methods_on_its_sign": "they agree"}], "taking_off_an_atom": {"about": "The energy to take one atom of the surface into the gas, alone or with ligands from within 5 Å. PET-MAD-S ranked up to 12 unlike atoms that have enough within that reach, mostly with only their own and the nearest others, and DFT relaxed what the easiest of those left behind. That had no further search, so each value is an upper bound on its reaction's energy in this cell. A lone atom was taken from a modified site. Bonds and moves are net changes, since a like atom can drop into the hole. Only these products were tried.", "from_this_surface": [{"leaves_as": "Mo(g)", "its_unpaired_electrons_in_r²SCAN+rVV10": 6, "energy_eV": {"r²SCAN+rVV10": 7.46, "RPBE": 6.69, "rev-vdW-DF2": 8.11}, "methods_on_the_sign": "they agree", "bonds_cut": {"Mo–Mo": 4, "Mo–F": 2}, "atoms_tried": 1, "largest_move_of_the_rest_Å": 0.65, "doubts": ["Some of these results are doubtful; see the notes after them."], "notes_on_the_results": {"doubts": ["It's magnetic in r²SCAN+rVV10 (12.5 μB over all atoms) but hardly or not at all in RPBE, so that may be r²SCAN's known excess of magnetism."]}}, {"leaves_as": "MoF₄(g)", "its_unpaired_electrons_in_r²SCAN+rVV10": 2, "energy_eV": {"r²SCAN+rVV10": 6.95, "RPBE": 4.71, "rev-vdW-DF2": 6.65}, "methods_on_the_sign": "they agree", "bonds_cut": {"Mo–F": 6, "Mo–Mo": 4}, "its_ligands": "It had 2 of its 4 ligands, and took 2 from other atoms.", "atoms_tried": 2, "largest_move_of_the_rest_Å": 0.33, "doubts": ["Some of these results are doubtful; see the notes after them."], "notes_on_the_results": {"doubts": ["It's magnetic in r²SCAN+rVV10 (11.5 μB over all atoms) but hardly or not at all in RPBE, so that may be r²SCAN's known excess of magnetism."]}}, {"leaves_as": "MoF₆(g)", "its_unpaired_electrons_in_r²SCAN+rVV10": 0, "energy_eV": {"r²SCAN+rVV10": 9.16, "RPBE": 6.44, "rev-vdW-DF2": 8.24}, "methods_on_the_sign": "they agree", "bonds_cut": {"Mo–F": 10, "Mo–Mo": 4}, "its_ligands": "It had 2 of its 6 ligands, and took 4 from other atoms.", "atoms_tried": 2, "largest_move_of_the_rest_Å": 0.3, "doubts": ["Some of these results are doubtful; see the notes after them."], "notes_on_the_results": {"doubts": ["It's magnetic in r²SCAN+rVV10 (11.7 μB over all atoms) but hardly or not at all in RPBE, so that may be r²SCAN's known excess of magnetism."]}}], "from_the_starting_surface": [{"leaves_as": "Mo(g)", "its_unpaired_electrons_in_r²SCAN+rVV10": 6, "energy_eV": {"r²SCAN+rVV10": 6.42, "RPBE": 5.95, "rev-vdW-DF2": 7.12}, "methods_on_the_sign": "they agree", "bonds_cut": {"Mo–Mo": 6}, "atoms_tried": 3, "largest_move_of_the_rest_Å": 0.22, "doubts": ["Some of these results are doubtful; see the notes after them."], "notes_on_the_results": {"doubts": ["It's magnetic in r²SCAN+rVV10 (11.4 μB over all atoms) but hardly or not at all in RPBE, so that may be r²SCAN's known excess of magnetism."]}}]}, "the_modified_layer": {"about": "All in r²SCAN+rVV10, as means over each group. For the surface's own atoms, two numbers are the values before and after the modification. Bonds are judged by distance. A back bond joins two of the starting surface's atoms, other than H and terminal groups, and counts as broken once it's 25% longer or another atom has gone into it. ICOHP (more negative for a stronger covalent bond, and not a bond energy) and the bond order ICOBI come from our DFT code's own, still provisional projection, and compare only between bonds of the same elements. Bader's charges are left out where their basins are in doubt. Löwdin's depend on the projection, and show only trends.", "added_atoms": [{"atoms": "8 F, bonded to 2 Mo", "height_over_those_Å": 1.41, "Bader_charge_e": -0.7, "Löwdin_charge_e": -0.49, "F–Mo": {"length_Å": 2.111, "ICOHP_eV": -2.75, "ICOBI": 0.31}}], "lowest_and_highest_added_atom_over_the_starting_top_Å": [1.47, 1.47], "mean_distance_to_the_nearest_like_added_atom_Å": {"F": 3.14}, "the_surface's_atoms": [{"atoms": "8 Mo, bonded to 2 F of the added atoms", "rise_Å": 0.06, "Bader_charge_e": [-0.1, 0.65], "change_of_Löwdin_charge_e": 0.52, "size_of_the_Hirshfeld_moment_μB": [0, 0.13], "back_bonds_an_atom": {"before": 6.0, "kept": 6.0}, "kept_back_bonds": {"to": "Mo", "length_Å": [2.713, 2.845], "ICOHP_eV": [-2.18, -1.75], "ICOBI": [0.605, 0.494]}}], "broken_back_bonds_in_the_cell": 0, "the_cell's_net_and_summed_absolute_moments_μB": {"before": [6.67, 10.8], "after": [-7.89, 12.7], "note": "9.4 of that last sum lies on the held atoms at the slab's back, and not in the modified layer."}}, "levels_eV": {"work_function_before_and_after": {"r²SCAN+rVV10": [4.15, 5.88], "RPBE": [3.91, 5.6], "rev-vdW-DF2": [4.36, 5.99]}, "its_change": {"r²SCAN+rVV10": 1.73, "RPBE": 1.69, "rev-vdW-DF2": 1.63}}, "other_structures": {"others_that_r²SCAN+rVV10_relaxed_to_within_0.01_to_0.2_eV_a_cell": 0}, "structure": {"about": "Relaxed in r²SCAN+rVV10, in Cartesian Å, and without its 32 deepest atoms.", "cell": [[8.893, 0.0, 0.0], [0.0, 8.893, 0.0], [0.0, 0.0, 29.0]], "added": ["F 7.78 7.78 12.77", "F 1.11 5.56 12.77", "F 3.33 7.78 12.77", "F 5.55 5.56 12.77", "F 7.78 3.34 12.77", "F 5.56 1.11 12.77", "F 1.11 1.11 12.77", "F 3.33 3.33 12.77"], "others": ["Mo 8.89 6.67 11.36", "Mo 2.22 0.00 11.36", "Mo 4.44 6.67 11.36", "Mo 6.67 0.00 11.36", "Mo 4.44 2.23 11.36", "Mo 8.89 2.23 11.36", "Mo 2.22 4.45 11.36", "Mo 6.67 4.45 11.36", "Mo 8.89 0.00 9.84", "Mo 2.22 2.22 9.84", "Mo 6.67 2.22 9.84", "Mo 8.89 4.45 9.84", "Mo 4.45 0.00 9.84", "Mo 2.22 6.67 9.84", "Mo 4.45 4.45 9.84", "Mo 6.67 6.67 9.84", "Mo 4.45 6.67 8.26", "Mo 6.67 0.00 8.26", "Mo 8.89 2.22 8.26", "Mo 2.22 4.45 8.26", "Mo 4.45 2.22 8.26", "Mo 6.67 4.45 8.26", "Mo 8.89 6.67 8.26", "Mo 2.22 0.00 8.26"]}, "notes_on_the_results": {"doubts": ["It's magnetic in r²SCAN+rVV10 (12.7 μB over all atoms) but hardly or not at all in RPBE, so that may be r²SCAN's known excess of magnetism.", "Of the starting surface: It's magnetic in r²SCAN+rVV10 (10.8 μB over all atoms) but hardly or not at all in RPBE, so that may be r²SCAN's known excess of magnetism."]}, "run_times": ["r²SCAN+rVV10 relaxation of the starting surface in our DFT code, with other functionals' single points (56 atoms): 2,791 s on 32 vCPUs (AMD EPYC).", "r²SCAN+rVV10 relaxations of a gas in our DFT code, with other functionals' single points, 7 runs (1 to 7 atoms): 29 to 1,851 s each on 8 vCPUs (AMD EPYC).", "r²SCAN+rVV10 relaxations with the treatment undone, in our DFT code (56 atoms): 1,152 s on 32 vCPUs (AMD EPYC 9755).", "r²SCAN+rVV10 relaxations of the surfaces that products leave behind, in our DFT code, with other functionals' single points, 2 runs (55 to 57 atoms): 1,841 to 7,781 s each on 32 vCPUs (AMD EPYC, Intel Xeon).", "basin hopping on the learned potentials PET-MAD-XS and PET-MAD-S (1.6), 2 runs (64 atoms): 731 to 819 s each on 16 vCPUs (AMD EPYC, Intel Xeon).", "r²SCAN+rVV10 relaxations of a coverage's candidates in our DFT code, with other functionals' single points (64 atoms): 7,441 s on 32 vCPUs (AMD EPYC).", "relaxations with a learned potential, and not DFT (64 atoms): 1 s on one shared H100."]}